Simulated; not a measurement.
{"formula": "Ba4BiInO8", "space_group": "Cmmm", "property": "band gap under pressure", "method": {"name": "r²SCAN, from cells of slightly less and more volume with the shape and atoms relaxed, at 0 K", "program": "dft", "known_error": "In our tests of r²SCAN on nine mostly stiff crystals without moments, the gap's dE/d ln V was on average 1.0 eV from the measured one and its dE/dP 7 meV per GPa, though a soft crystal's error per GPa can be many times that."}, "notes": ["The slopes leave out spin–orbit coupling, which can change them.", "The remaining notes are on the crystal's structure and ground state.", "The gap of an oxide of Zn, Cd, In or tetravalent Sn in r²SCAN is often half the real one."], "caution": "Some of these results are doubtful; see the notes after them.", "structure": {"cell": {"a": 6.022, "b": 13.324, "c": 6.026}, "sites": [["Ba", "4i", 0, 0.3556, 0], ["Ba", "4j", 0, 0.1472, 0.5], ["Bi", "2a", 0, 0, 0], ["In", "2c", 0.5, 0, 0.5], ["O", "4i", 0, 0.1596, 0], ["O", "4j", 0, 0.3395, 0.5], ["O", "8o", 0.2465, 0, 0.2436]], "relaxed_in": "r²SCAN", "starting_structure": "a calculated one, made by putting other elements into a structure from the Materials Project or the Crystallography Open Database and relaxing it with the learned potential PET-OMat"}, "values": {"gap_slope_with_pressure_meV_per_GPa": 29.5, "gap_slope_with_log_volume_eV": -2.94, "least_direct_gap_slope_with_log_volume_eV": -4.86, "hydrostatic_bulk_modulus_GPa": 99.6}, "ground_state": {"method": "r²SCAN", "program": "dft", "energy_above_hull_meV_per_atom": 0, "band_gap_eV": 1.92, "band_gap_with_spin_orbit_eV": 1.94, "magnetic_order": "none"}, "notes_on_the_results": {"notes": ["With 2% less and more volume (steps of 0.02 in ln V), and the shape and atoms relaxed, the pressure changes by +2.09 and −1.89 GPa, which is a bulk modulus of 99.6 GPa. Each 1% of volume changes a by 0.37%, b by 0.25% and c by 0.38%.", "The r²SCAN gap changes by +61 meV when squeezed and by −57 meV when stretched, so dE/d ln V is −2.94 eV and dE/dP is 29.5 meV per GPa.", "The least direct gap changes by +100 meV when squeezed and by −94 meV when stretched, so its dE/d ln V is −4.86 eV and its dE/dP is 48.8 meV per GPa.", "Its elastic constants didn't settle whether the structure is mechanically stable, and these results are for it with its symmetry kept."]}, "run_times": {"this_property": ["r²SCAN relaxation in a fixed cell, 6 runs (14 atoms, 144 k-points): from 9 s (1 step) to 19 s (4 steps) on 16 vCPUs (AMD EPYC), summing to 82 s.", "r²SCAN single point with band energies, 3 runs (14 atoms, 36 k-points, bands at 36 k-points): 18 to 19 s each on 4 vCPUs (AMD EPYC), summing to 55 s.", "Together these used 26 vCPU-minutes."]}}